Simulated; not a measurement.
{"formula": "La2ZrAg", "space_group": "P4/mmm", "property": "magnetic ground state among collinear orders", "method": {"name": "r²SCAN", "program": "dft", "known_error": "On metals with no moment on V to Ni or in an f shell in our tests, it told rightly whether a magnet has a net moment or is an antiferromagnet in 4 of 7, gave moments to 7 of 18 that have no magnetic order, and made weak magnets' moments several times too large. Its competing phases and elements may have used any of our builds. Put on one zero, their energies agreed within 0.13 meV per atom in nine of ten, but about one magnetic run in fifty ended in another state."}, "notes": ["The moments are spins alone, and a site's is that within a sphere whose radius is about 0.4 of its atom's shortest bond."], "caution": "Some of these results are doubtful; see the notes after them.", "structure": {"cell": {"a": 3.57, "c": 9.004}, "sites": [["La", "2g", 0, 0, 0.2634], ["Zr", "1c", 0.5, 0.5, 0], ["Ag", "1d", 0.5, 0.5, 0.5]], "relaxed_in": "r²SCAN", "starting_structure": "a calculated one from the Alexandria database"}, "values": {"magnetic_order": "antiferromagnetic", "kind_of_order_is_decided_in_this_method": true, "net_moment_μB_per_formula_unit": 0.0, "site_moments_μB": {"Zr": [0.45, -0.45]}, "list_of_orders": [{"order": "the ground state's order (spins opposed in all of the Zr–Zr pairs at 3.57 Å and all at 9.00 Å)", "energy_meV_per_magnetic_atom": -4.0}, {"order": "spins opposed in all of the Zr–Zr pairs at 3.57 Å and none at 9.00 Å", "energy_meV_per_magnetic_atom": -3.6}, {"order": "no moments", "energy_meV_per_magnetic_atom": 0}]}, "ground_state": {"method": "r²SCAN", "program": "dft", "energy_above_hull_meV_per_atom": 133}, "notes_on_the_results": {"notes": ["By their coarse meshes of k-points, the list's energies can be several meV off.", "Spins are opposed in all of the Zr–Zr pairs at 3.57 Å and in none at 5.05 Å. The spins form alternating (111) layers, 2.4 Å apart. DFT often gives a metal weak moments that the real one lacks, so this one's may not be real.", "This is the lowest state found from 11 collinear starts. The list's distances and energies, per Zr, are from rougher runs with fewer k-points, on the structure relaxed from parallel spins. With the full k-points, and relaxed only where that promised a gain, this state lies 4.9 meV per Zr below the state without moments. Relaxing this order promised next to no gain, so its structure is the one to which the parallel start relaxed."]}}